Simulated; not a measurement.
{"kind": "the pinning of a ferroelectric domain wall by a point defect", "material": "HfO₂", "phase": "the polar orthorhombic phase (Pca2₁), with its long axis a, its polar and spacer layers of oxygen stacked along b, and its polar axis c. Its non-polar parent is taken as the cubic fluorite", "condition": "on its own relaxed lattice", "wall": "head-to-tail 90° wall on (011), a twin that exchanges b and c, by the operation (a,c,b)", "domains": "B is A under the operation (a,c,b) about a cation's site of the cubic fluorite. The tetragonal pattern is the oxygen columns' alternating shift along a.", "route": "As the wall moves, each oxygen stays within its own tetrahedron of cations.", "defect": "Gd in place of Hf, with a charge of −1", "site": "at (0.5, 0.5, 0) of the non-polar parent's cell", "method": "Plane-wave PAW DFT at 0 K, with no applied field and no zero-point energy, in our DFT code, whose builds are named with the runs below. The main method is r²SCAN+rVV10, on whose forces the structures were relaxed. The periodic cell has 264 sites and two walls, and is 39 Å long. Its vectors are held at the clean cell's, midway through a step. The defect repeats every 8.8 Å along the wall, one to 74 Å², and every energy is for that area. A uniform background balances its charge, with no correction. Its images make a charged sheet, whose field can attract a wall that is more polarisable than a domain. One wall was put at 4 places, 3.6 Å apart. At each, the defect began on its own site, wherever the switching had carried that, and its diffusion wasn't searched. Deep in a domain the defect lies 11.3 Å or more from either wall. Each time DFT relaxed it, the learned potential PET-MAD then relaxed 11 shaken copies, and DFT tried the lowest other forms that it found, and those from the wall's other places, if any. PET-MAD also relaxed up to 12 starts each time with one nearby oxygen moved by about 1 Å. DFT tried up to three low forms from those, and any like forms from the other places, short of a hop, which lowered none of the structures. A wall's stated distance leaves out any slide or lean of under a fifth of a step. At its lowest place, the host's moves and any empty site count from a clean cell whose wall lies only about there, which can shift them by 0.1 Å or more. A climbing elastic band joins each place to the next. It began on the clean wall's path, and on another too where PET-MAD found a lower one from other orders of the moving rows. The values in r²SCAN, PBEsol, LDA and HSE06 are single points on the main method's structures, stretched to each one's own lattice, which tend to agree better than separate relaxations would. Our DFT code's energies are on a shifted 2×2×1 k-mesh, at a cutoff of 540 eV (510 in HSE06). Its search for lower electronic states was on for each of those points, which were closed shells, without spin. Gd's 4f shell is held in the core, as in a 3+ ion.", "numerical_checks": "For 55 cases in AlN, GaN and ZnO, a cell of 1.5 or 2 times the area, with longer columns, changed 54 bindings by 0.012 eV on average (7% of their mean size, and 0.15 eV at most, though some under 0.04 eV rose by half or more), and one by 0.22 eV, or 46% (GaN's N vacancy with a charge of +3, which took another form in the wider cell). But the barrier through the defect, less the clean wall's, fell in 46 of the 47 that have one, on average by about 100% of its mean size, and in nine enough to change its sign. For three defects in PbTiO₃, at 2.25 times the area, those two changes were 27% and 87%. For six at HfO₂'s Pbca wall, at twice the area, they were 7% and 104%, and for a charged vacancy the second changed sign. At another of HfO₂'s (010) walls three bindings fell by 8 to 38%, most for a charged vacancy that had held the wall partway through a step. So barriers, and such bindings, hold only for the cell that is named. Other walls of fluorites, and the niobates, hadn't been compared so. In 16 cases VASP's bindings on the same structures differed by 4% on average. Three times as many shaken copies changed none of 15 defects in AlN, HfO₂ and PbTiO₃ by over 1 meV, but shakes can miss a lower form altogether. Only fluorites can have had such starts, and the method says if they did. ", "series": ["The head-to-tail 90° wall on (011), a twin that exchanges b and c, by the operation (a,c,b), moving so that each oxygen stays within its own tetrahedron of cations, in HfO₂, on its own relaxed lattice, with a defect at (0.5, 0.5, 0) of the non-polar parent's cell, in a supercell of 264 sites, changing the defect", "The head-to-tail 90° wall on (011), a twin that exchanges b and c, by the operation (a,c,b), moving so that each oxygen stays within its own tetrahedron of cations, with Gd in place of a cation, with a charge of −1, at (0.5, 0.5, 0) of the non-polar parent's cell, in a supercell of 264 sites, changing the crystal"], "lab_check": "No measured wall energy, barrier or binding energy was found for HfO₂ or ZrO₂, so these values are unchecked. Of the first twelve 180° walls calculated in Hf₀.₅Zr₀.₅O₂, the main method's lowest is the one that is locally Pbca, which is the one that has been imaged (PMC8814215). That is a weak test, since earlier calculations agree. A preprint's line scans find more La at two of HfO₂'s walls than in the domains (arXiv:2603.15041), and our mark, set beforehand, was that La paired with a vacancy binds by over 0.05 eV at more than half of the walls. It does so at four of the six that were calculated, one of them by only 0.07 eV, and the other two give no binding, since the vacancy hops. That too is weak, as it tests only a sign, and our rule for telling a hop was settled after those runs.", "doubts": ["Some of these results are doubtful; see the notes after them."], "frame": "The wall lies in the xy plane, with the domain A above it and B below, and a step moves it upwards, so that B grows. From the non-polar parent, A's cations are shifted against its anions towards +x, and B's towards −x, and at a 90° wall both towards +z as well. A row is a line of atoms along x.", "meanings": "The binding energy is how far the lowest of the wall's places lies below the defect deep in the domain that it prefers. It's about zero or negative for a defect that repels the wall. The highest climb is the largest rise from any place to a later one as the wall passes, where steps beyond those calculated are taken to have the clean barrier.", "binding_energy_eV": {"r²SCAN+rVV10": 0.194, "r²SCAN": 0.183, "PBEsol": 0.17, "LDA": 0.192, "HSE06": 0.177}, "energy_deep_in_B_less_that_deep_in_A_eV": {"r²SCAN+rVV10": 0.032, "r²SCAN": 0.034, "PBEsol": 0.031, "LDA": 0.031, "HSE06": 0.035}, "clean_wall's_barrier_eV": {"r²SCAN+rVV10": 0.069, "r²SCAN": 0.064, "PBEsol": 0.079, "LDA": 0.088, "HSE06": 0.06}, "barrier_of_the_step_through_the_defect_upwards_and_downwards_eV": {"r²SCAN+rVV10": [0.17, 0.014], "PBEsol": [0.157, 0.005], "LDA": [0.171, 0.015]}, "highest_climb_to_pass_the_defect_upwards_and_downwards_eV": {"r²SCAN+rVV10": [0.294, 0.263], "r²SCAN": [0.28, 0.247], "PBEsol": [0.279, 0.249], "LDA": [0.311, 0.28], "HSE06": [0.272, 0.237]}, "as_the_wall_passes": {"states": ["defect deep in A", "wall 2.9 Å below the defect", "top of band 1", "wall 0.6 Å below the defect", "top of band 2", "wall 3.8 Å above the defect", "top of band 3", "wall 6.5 Å above the defect", "defect deep in B"], "energies_eV": {"r²SCAN+rVV10": [0.0, -0.097, -0.088, -0.194, -0.024, -0.038, -0.012, -0.048, 0.032], "r²SCAN": [0.0, -0.084, -0.081, -0.183, -0.023, -0.022, -0.01, -0.036, 0.034], "PBEsol": [0.0, -0.07, -0.06, -0.17, -0.013, -0.017, 0.008, -0.035, 0.031], "LDA": [0.0, -0.092, -0.076, -0.192, -0.021, -0.036, 0.011, -0.043, 0.031], "HSE06": [0.0, -0.077, -0.078, -0.177, -0.035, -0.025, -0.017, -0.036, 0.035]}}, "in_r²SCAN+rVV10": {"clean_wall_energy_mJ_per_m2": 348, "single_domain": {"lattice_Å": {"a": 5.231, "b": 5.018, "c": 5.043}, "change_of_polarisation_as_the_wall_passes_by_Berry_phases_µC_per_cm2": 76.6}, "deep_in_A": {"Gd in place of Hf": {"distances_to_the_nearest_counter_ions_Å": [2.17, 2.24, 2.29, 2.31, 2.33, 2.34, 2.37, 3.12], "Bader_charge": 2.2}, "furthest_move_of_a_host_atom": "O, by 0.20 Å"}, "deep_in_B": {"Gd in place of Hf": {"distances_to_the_nearest_counter_ions_Å": [2.16, 2.24, 2.29, 2.32, 2.33, 2.34, 2.37, 3.16], "Bader_charge": 2.2}, "furthest_move_of_a_host_atom": "O, by 0.19 Å"}, "at_the_lowest_of_the_wall's_places": {"Gd in place of Hf": {"distances_to_the_nearest_counter_ions_Å": [2.19, 2.22, 2.27, 2.3, 2.33, 2.43, 2.69, 2.69], "Bader_charge": 2.21}, "furthest_move_of_a_host_atom": "O, by 0.24 Å"}}, "from_the_last_filled_level_to_the_first_empty_one_on_the_k-mesh_deep_in_A_deep_in_B_and_at_the_lowest_place_eV": {"about": "The charged sheet bends the bands across this cell, which can narrow these by 1 eV or more, and in a squat cell its images can widen them. So they're neither the crystal's gap nor a lone defect's level.", "r²SCAN+rVV10": [4.78, 4.75, 4.58], "HSE06": [5.88, 5.85, 5.68], "with_the_walls_and_no_defect": {"r²SCAN+rVV10": 4.98, "HSE06": 6.11}}, "structure_in_r²SCAN+rVV10": {"about": "The atoms within 3.9 Å of the defect at the lowest of the wall's places, in Å from it.", "atoms": ["Gd 0.000 0.000 0.000", "O -0.416 -0.901 1.955", "O -2.017 0.770 -0.520", "O 0.438 -0.923 -2.028", "O 2.001 1.134 -0.025", "O -0.022 1.807 1.469", "O 1.806 -1.610 0.169", "O -1.952 -1.844 0.018", "O -0.048 1.709 -2.082", "Hf 1.708 -2.529 -1.704", "Hf 1.919 2.329 1.846", "Hf 1.691 2.699 -1.625", "Hf 3.568 -0.241 0.187", "Hf -0.222 0.097 -3.595", "Hf -3.596 -0.234 0.192", "Hf -1.699 -2.517 2.010", "Hf -2.077 2.414 -1.769", "O 1.795 0.618 3.135", "O -0.048 -3.470 1.328", "Hf -1.703 2.705 1.992", "Hf 0.089 -0.263 3.786"]}, "notes_on_the_results": {"doubts": ["By symmetry the defect's site is alike in both domains, so the 0.03 eV between them comes from the cell's size, the walls' potential or a missed form.", "The potential steps by 0.10 V at the wall, and the periodic cell distorts that, which can move this charged defect's energies by about 0.05 eV.", "At 1 of its places the flat wall was no minimum, and all or part of it moved with no barrier."]}, "run_times": ["r²SCAN+rVV10 relaxation of the unit cell in our DFT code, with starts or steps proposed by the learned potential PET-MAD, and its Berry phases (12 atoms): 73 s on 8 vCPUs (AMD EPYC).", "r²SCAN+rVV10 relaxations and elastic bands of a clean wall in our DFT code, with starts or steps proposed by the learned potential PET-MAD (132 atoms): 3,622 s on 8 vCPUs (AMD EPYC).", "r²SCAN+rVV10 single points in our DFT code, with a search for lower electronic states (132 atoms): 1,053 s on 8 vCPUs (AMD EPYC).", "r²SCAN+rVV10 relaxations and elastic bands of the clean wall in the defect's cell, in our DFT code, with starts or steps proposed by the learned potential PET-MAD (264 atoms): 4,125 s on 32 vCPUs (AMD EPYC).", "r²SCAN+rVV10 relaxations of the defect with the wall at one place, in our DFT code, with starts or steps proposed by the learned potential PET-MAD, 6 runs (264 atoms): 417 to 1,192 s each on 16 vCPUs (AMD EPYC, Intel Xeon).", "r²SCAN+rVV10 relaxations in our DFT code, where the defect's forms at the wall's places differed, from each other's: 7 s on 16 vCPUs (AMD EPYC).", "a search by the learned potential PET-MAD for forms of the defect with one anion moved far, and r²SCAN+rVV10 relaxations in our DFT code of any low ones, 6 runs: 145 to 392 s each on 16 vCPUs (AMD EPYC, AMD EPYC 9755, Intel Xeon, Intel Xeon Platinum 8488C).", "r²SCAN+rVV10 elastic bands of one step of the wall, in our DFT code, with starts or steps proposed by the learned potential PET-MAD, 3 runs (264 atoms): 2,651 to 6,155 s each on 16 vCPUs (AMD EPYC).", "r²SCAN+rVV10 single points in our DFT code, with a search for lower electronic states, 2 runs (264 atoms): 2,126 to 10,610 s each on 16 vCPUs (AMD EPYC, Intel Xeon).", "r²SCAN relaxation of the unit cell in our DFT code, with starts or steps proposed by the learned potential PET-MAD, and its Berry phases (12 atoms): 61 s on 8 vCPUs (AMD EPYC).", "r²SCAN single points in our DFT code, with a search for lower electronic states, 2 runs (264 atoms): 1,973 to 5,173 s each on 16 vCPUs (AMD EPYC).", "PBEsol relaxation of the unit cell in our DFT code, with starts or steps proposed by the learned potential PET-MAD, and its Berry phases (12 atoms): 63 s on 8 vCPUs (AMD EPYC).", "PBEsol single points in our DFT code, with a search for lower electronic states, 2 runs (264 atoms): 509 to 4,966 s each on 16 vCPUs (AMD EPYC, Intel Xeon).", "LDA relaxation of the unit cell in our DFT code, with starts or steps proposed by the learned potential PET-MAD, and its Berry phases (12 atoms): 55 s on 8 vCPUs (AMD EPYC).", "LDA single points in our DFT code, with a search for lower electronic states, 2 runs (264 atoms): 508 to 4,231 s each on 16 vCPUs (AMD EPYC, Intel Xeon).", "HSE06 relaxation of the unit cell in our DFT code, with starts or steps proposed by the learned potential PET-MAD (12 atoms): 63 s on 8 vCPUs (AMD EPYC).", "HSE06 single points in our DFT code, with a search for lower electronic states (264 atoms): 263 s on one H100.", "HSE06 single points in our DFT code, with a search for lower electronic states (264 atoms): 16,185 s on 60 vCPUs (Intel Xeon)."]}